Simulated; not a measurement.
{"formula": "BaV10O15", "space_group": "Cmce", "property": "lattice thermal conductivity", "of": {"temperature_K": 600}, "method": {"name": "the phonons' Boltzmann equation with three-phonon, four-phonon and isotope scattering but none by spins, and wave-like tunnelling between branches, on forces from r²SCAN+U", "program": "The DFT code, phono3py 4.13 and FourPhonon 1.3, with our own scripts for the force constants", "known_error": "Our test against measurement left out runs that failed such a check."}, "notes": ["An element's sites are numbered in the order in which the structure lists them.", "Wavevectors q are in the reciprocal axes of the conventional cell.", "The remaining notes are on the crystal's structure and ground state.", "In our tests on oxides, the gap in r²SCAN with a U missed measured ones by 0.5 eV on average, and was about as often too wide as too narrow.", "r²SCAN+U can choose the wrong magnetic order, or give one to a crystal that really has none."], "caution": "Some of these results are doubtful; see the notes after them.", "values": {"conductivity_W_per_m_K": null}, "structure": {"cell": {"a": 11.58, "b": 10.174, "c": 9.547}, "sites": [["Ba", "4a", 0, 0, 0], ["V", "8f", 0, 0.1773, 0.3687], ["V", "16g", 0.1248, 0.0861, 0.6416], ["V", "16g", 0.2442, 0.166, 0.1186], ["O", "4b", 0.5, 0, 0], ["O", "8d", 0.2601, 0, 0], ["O", "8e", 0.25, 0.3223, 0.25], ["O", "8f", 0, 0.1573, 0.7542], ["O", "16g", 0.123, 0.2381, 0.5032], ["O", "16g", 0.1258, 0.0866, 0.2578]], "relaxed_in": "r²SCAN+U (U = 1 eV on V)", "starting_structure": "a measured one from the Crystallography Open Database"}, "ground_state": {"method": "r²SCAN+U", "program": "dft", "energy_above_hull_meV_per_atom": 0, "magnetic_order": "antiferromagnetic", "kind_of_order_is_decided_in_this_method": false}, "notes_on_the_results": {"notes": ["The conductivity isn't settled, since the fitted force constants miss the cubic forces by 31.2%, where the limit is 25%. That is a failure of the fit, which in a magnet or a metal can come of the electrons changing their state as the atoms move.", "The solution itself came to 3.74 W/(m K), as a mean over directions. That and the figures below may be far off, and count as no values. The force constants were fitted to the forces in 36 randomly displaced supercells, with Born charges found by perturbation theory with PBEsol+U, on the crystal as relaxed in that, with a U of 2.4 eV on V.", "By direction, the solution came to 3.57 W/(m K) along a, 3.35 along b and 4.31 along c.", "The forces are those of the antiferromagnetic state that was calculated, at 0 K. Its spins or orbitals then have less symmetry than the crystal, so the fit averages the force constants over their domains, and misses the harmonic forces by 1.5%. Heat that the spins carry is left out, and so is their scattering of phonons. That scattering would lower the lattice's part, above all where the spins are disordered. In our test at 300 K, MnF₂, MnO and MnTe, and NiO and Fe₂O₃ with a U, came out at 0.7 to 1.4 times their measured conductivities, but Cr₂O₃ at 3.4 times.", "The heat capacity is 3.55 MJ/(m³ K). In displacements as large as classical thermal motion's, the cubic forces are 23% of the harmonic ones. The strongest bonds set that figure, which says little of a loosely held atom. Over all the modes, most of which carry little heat, the phonons' widths are on average 2.0% of their frequencies. Four-phonon collisions make 7% of the scattering of those that carry the heat.", "Half of the heat is carried by phonons below 67 cm⁻¹, and nine tenths below 203, in a spectrum that reaches 649. Half is carried by free paths of over 22 nm, in modes that hold 0.48% of the heat capacity. Half is carried by phonons that are faster than 3.2 km/s, and half by those that live longer than 8.2 ps. These medians follow whichever modes still carry the heat, so more scattering can raise them.", "By frequency, in steps of 50 cm⁻¹ from zero, the shares of the heat are 25, 35, 22, 8, 4 and 3%, with 4% above 300. By branch, counted from the lowest at each wavevector, the first 6 carry 23, 19, 14, 0, 1 and 0%, and the other 150 together 42%.", "These are the 8 modes with the largest shares of the heat on this mesh of 90 wavevectors, each with its number of equivalent wavevectors, its frequency, speed and lifetime, and their joint share: branch 3 at q = (0, 0, 1/5), ×2, 51 cm⁻¹, 6.8 km/s, 28 ps, 8.7%; branch 2 at q = (1/3, 0, 1/5), ×4, 47 cm⁻¹, 3.7 km/s, 17 ps, 4.0%; branch 1 at q = (0, 1/3, 0), ×2, 41 cm⁻¹, 3.6 km/s, 22 ps, 3.8%; branch 1 at q = (1/3, 0, 0), ×2, 37 cm⁻¹, 3.7 km/s, 22 ps, 3.3%; branch 1 at q = (1/3, 1/3, 1/5), ×8, 59 cm⁻¹, 3.0 km/s, 10 ps, 3.0%; branch 2 at q = (0, 1/3, 1/5), ×4, 50 cm⁻¹, 3.6 km/s, 11 ps, 2.9%; branch 3 at q = (1/3, 0, 0), ×2, 67 cm⁻¹, 4.8 km/s, 11 ps, 2.9%; branch 2 at q = (0, 0, 1/5), ×2, 30 cm⁻¹, 4.2 km/s, 24 ps, 2.8%. The modes nearest Γ also stand for the longer waves that the mesh misses, so their shares, and those of the lowest frequencies, depend on the mesh.", "It would be 8% higher without four-phonon scattering, the same with one isotope of each element, and the same by relaxation times. Tunnelling between modes gives 20% of it, or 0.75 W/(m K), which is left out of the shares of the heat above. Our own correction for the longest sound waves, which phono3py's mesh samples poorly, gives 14% of the conductivity. In grains of 100 nm, whose walls scatter every phonon, it is 2.94 W/(m K), or 79% as much. That includes 0.75 W/(m K) of tunnelling, which was calculated again with the walls' scattering added to the modes' widths. Of the heat in those grains, tunnelling aside, half is carried below 101 cm⁻¹ and nine tenths below 239, and the lowest three branches carry 44%. With tunnelling, the conductivity within such a grain is 2.84 W/(m K) along a, 2.70 along b and 3.27 along c. Tunnelling isn't calculated again for the mean values without four-phonon scattering and with one isotope of each element, but is held at 0.75 W/(m K).", "By the fitted force constants, the lowest optical mode at Γ is 75 cm⁻¹, with 92% of its kinetic energy on Ba; and the lowest mode of the waves that double the cell, at q = (0, 0, 1/2), is 67 cm⁻¹, moving the atoms mostly along a, with 60% of its kinetic energy on Ba, 28% on V (13% on V3 and 10% on V2) and 12% on O. A mode can be low because its atoms are heavy, so these shares needn't show which atom is held most loosely.", "A separate calculation of its harmonic spectrum, by frozen waves, found no imaginary mode at its own wavevectors.", "The remaining notes are on the crystal's structure and ground state.", "The magnetic order is undecided, since the lowest states are too close to rank with confidence.", "In its magnetic order, a distortion strains the crystal by up to 0.3% and shifts atoms by up to 0.01 Å, which is averaged out in the structure that is given."]}, "run_times": {"this_property": ["Drawing of randomly displaced supercells: 4 s on 4 vCPUs (AMD EPYC).", "r²SCAN+U single point, 38 runs (spin-polarised): from 2.8 min (156 atoms, 4 k-points) to 18 min (260 atoms, 3 k-points) on 16 vCPUs (AMD EPYC), summing to 6.0 h.", "r²SCAN+U single point, 2 runs (260 atoms, spin-polarised): 12 min (6 k-points) and 19 min (2×2×2 k-mesh) on 32 vCPUs (AMD EPYC).", "PBEsol+U single point, 4 runs (52 atoms, spin-polarised): from 25 s (16 k-points) to 2.0 min (72 k-points) on 16 vCPUs (AMD EPYC), summing to 4.4 min.", "PBEsol+U search for the lowest filling of the orbitals (52 atoms, 6 k-points, spin-polarised, light settings): 3.8 min on 16 vCPUs (AMD EPYC).", "PBEsol+U relaxation (52 atoms, 36 k-points, spin-polarised, 6 steps): 2.1 min on 16 vCPUs (AMD EPYC).", "PBEsol+U single point with band energies, 3 runs (52 atoms, 72 k-points, spin-polarised): from 1.8 min (bands at 20 k-points) to 4.1 min (bands at 96 k-points) on 16 vCPUs (AMD EPYC), summing to 7.9 min.", "PBEsol+U DFPT permittivity and Born charges with their ground state (52 atoms, 48 k-points, further k-points of its own for the field's response, spin-polarised): 14 min on 16 vCPUs (AMD EPYC).", "phono3py and FourPhonon, phonon Boltzmann transport with three-phonon scattering and randomly sampled four-phonon processes, after a fit of force constants to given forces (52 atoms, 90 three-phonon q-points): 11 min on 16 vCPUs (AMD EPYC).", "Together these used 124 vCPU-hours."]}}